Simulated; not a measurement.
{"formula": "Ni2Pt9Zn", "space_group": "P4/mmm", "property": "plasma frequency and Fermi velocity", "method": {"name": "r²SCAN", "program": "The DFT code and BoltzTraP2 26.3.1", "known_error": "In our tests on 28 metals, its plasma frequencies missed the measured ones by 13% in the median and were mostly too high, most of all in the magnets Fe and FeSn, at 1.7 and 2.6 times the measured."}, "notes": ["BoltzTraP2 interpolated the bands from 7560 irreducible k-points. The sums over the Fermi surface are at 300 K, without spin–orbit coupling. The plasma frequency is Drude's, unscreened. All electrons are taken to have one mean free path λ, which isn't calculated. Correlations that make electrons heavier are left out.", "These are the figures of the magnetic order that is given, and can change much with that order.", "The remaining notes are on the crystal's structure and ground state.", "r²SCAN can give a metal moments that are too large, or that the real one lacks, and can choose the wrong order."], "values": {"plasma_frequency_eV": 4.28, "rms_fermi_velocity_1e5_m_per_s": 3.12, "resistivity_times_mean_free_path_1e-16_ohm_m2": 9.3, "lowest_plasma_frequency_eV": 3.62, "highest_plasma_frequency_eV": 4.58, "resistivity_times_mean_free_path_along_best_axis_1e-16_ohm_m2": 8.13, "resistivity_times_mean_free_path_along_worst_axis_1e-16_ohm_m2": 13.0}, "structure": {"cell": {"a": 3.862, "c": 11.61}, "sites": [["Ni", "2g", 0, 0, 0.3359], ["Pt", "1c", 0.5, 0.5, 0], ["Pt", "2e", 0, 0.5, 0.5], ["Pt", "2h", 0.5, 0.5, 0.3342], ["Pt", "4i", 0, 0.5, 0.1695], ["Zn", "1a", 0, 0, 0]], "relaxed_in": "r²SCAN", "starting_structure": "a calculated one from the Alexandria database"}, "ground_state": {"method": "r²SCAN", "program": "dft", "energy_above_hull_meV_per_atom": 13, "magnetic_order": "antiferromagnetic"}, "notes_on_the_results": {"notes": ["The plasma frequency is 4.58 eV in the ab plane and 3.62 along c, with a root mean square of 4.28. On their own k-mesh, these sums have 1.04 states per eV and atom at the Fermi level.", "The resistivity times λ is 8.13 × 10⁻¹⁶ Ω m² in the ab plane and 13.0 along c, with a harmonic mean of 9.30."]}, "run_times": {"this_property": ["r²SCAN single point with band energies, 68 runs (24 atoms, 243 k-points, spin-polarised): from 34 s (bands at 30 k-points) to 2.4 min (bands at 223 k-points) on 16 vCPUs (AMD EPYC), summing to 2.0 h.", "BoltzTraP2, band interpolation and Boltzmann transport, 6 runs (24 atoms): from 4 s (38 bands, 30 irreducible k-points) to 73 s (46 bands, 2,669 irreducible k-points) on 4 vCPUs, summing to 2.0 min.", "BoltzTraP2, band interpolation and Boltzmann transport (24 atoms, 46 bands, 7,560 irreducible k-points): 12 min on 32 vCPUs (AMD EPYC).", "Together these used 38 vCPU-hours."]}}